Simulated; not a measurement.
{"material": "amorphous B₀.₆Al₀.₄O₁.₅ on monolayer WSe₂", "family": "amorphous insulators on monolayer channels", "design": {"channel": "WSe2", "host": "B", "guest": "Al", "share": 0.4, "nitrogen": 0}, "what": "one periodic stack of amorphous B₀.₆Al₀.₄O₁.₅ and monolayer WSe₂, with two interfaces", "formula": "Al24W12B36H8O94Se24", "method": "A stack is periodic, with one perfect trigonal prismatic sheet of 12 formula units between the two faces of a film of the insulator. The film was melted and quenched alone by the learned potential PET-MAD, with every mass set to 25 u, and four hydrogens on each face, which extra anions balance (two H₂O in an oxide). Restraints kept it within 21 Å, the anions apart, and each hydrogen on an anion near its face. That potential, with D3's dispersion, laid the sheet on the film and set the stack's height. Then r²SCAN+rVV10 relaxed its atoms for up to about eight steps at Γ, and r²SCAN at one other k-point lined up the sheet and the film's middle by the potentials at their atoms. The insulator's edges are medians over 6 cells of the glass alone, which PET-MAD quenched and r²SCAN relaxed. They are from PBE0 with 1/ε∞ of exact exchange, in one snapshot of PET-MAD's zero-point and 300 K vibrations. The sheet is cut from the 2H crystal, as r²SCAN+rVV10 relaxes that. Its edges are the free sheet's in HSE06, each moved as spin–orbit coupling moves r²SCAN's. The code is our DFT code, but for the crystal, the spin–orbit shifts and the glass's ε∞, which are VASP's.", "check_against_measurements": {"summary": "This method failed its check, against 20 barriers for holes by photoemission on MoS₂ and WS₂ of one or more layers. A change of insulator was 1.31 eV off (root mean square), where 0.5 was allowed and predicting no change gives 1.28. The values were 1.0 eV off, and the worst, one each of TiO₂ and ZnO, 2.5 eV. Three changes of channel on silica were 0.95 eV off, against 0.57. Six conduction edges by internal photoemission were from 0.4 eV too low to 1.4 eV too high. These figures are from before hydrogen was tethered to the anions in the melt. The channel's gap, which the barrier for electrons subtracts, is unchecked, as are the density, the permittivity and the bonds.", "properties": {}}, "caveats": ["The barriers rest on the dipoles of the film's faces, which the potential and the assumed amount of hydrogen set, and the standard errors leave that out. The potential feels no long-range field, and nothing keeps a film unpolarised. So a stack's barriers are for the film's middle, between faces whose own can differ by 2 eV. An insulator that is grown on a sheet may meet it quite differently, and its screening of the sheet's gap isn't included.", "A stack has a gap if r²SCAN gives it over 0.3 eV at its one k-point. The others are averaged in, and the mean is unsound if they are the majority.", "By our own rule, a cell is partly crystallised if its cations' strongest Bragg peak is over half a perfect crystal's. Glassy ones have 0.15 to 0.4 of it, and some lie between.", "The hybrid's gaps of these glasses can miss those of real films by about 2 eV either way. Silica's is 9.9 eV against a measured 8.9 (Afanas'ev and Stesmans, 2000).", "The quick quench leaves defects in some films, such as molecules of water, or silicon with under four anions."], "this_stack": {"electron_barrier_ev": 1.529, "hole_barrier_ev": 5.528, "r2scan_gap_at_one_k_point_ev": 2.301}, "mean_of_all_stacks": {"electron_barrier_ev": 2.21, "hole_barrier_ev": 4.847, "percent_with_a_gap": 100.0}, "partly_crystallised": false, "strongest_bragg_peak_of_the_cations": 0.198, "closest_pair_across_without_hydrogen": {"atoms": "Se–O", "angstrom": 3.07}, "hydrogens_on_no_anion": 0, "oxygens_with_two_or_more_hydrogens": 0, "quench_ps": 15.3, "structure_from_learned_potential": {"lattice_angstrom": [[11.424, 0.0, 0.0], [-5.712, 9.894, 0.0], [0.0, 0.0, 27.531]], "sites_fractional": [["W", 0.1615, 0.6567, 0.0479], ["Se", 0.8284, 0.3227, 0.9878], ["Se", 0.8279, 0.3225, 0.108], ["W", 0.3283, 0.9896, 0.0478], ["Se", 0.9948, 0.6558, 0.9873], ["Se", 0.9939, 0.6564, 0.1079], ["W", 0.1616, 0.1561, 0.0478], ["Se", 0.8279, 0.8224, 0.9873], ["Se", 0.8276, 0.8211, 0.1083], ["W", 0.3284, 0.4895, 0.0478], ["Se", 0.9942, 0.1557, 0.9876], ["Se", 0.9951, 0.156, 0.1085], ["W", 0.493, 0.8209, 0.0484], ["Se", 0.1608, 0.4892, 0.9879], ["Se", 0.1613, 0.4895, 0.1082], ["W", 0.4945, 0.3223, 0.0475], ["Se", 0.1619, 0.9896, 0.9873], ["Se", 0.1611, 0.9893, 0.1082], ["W", 0.6611, 0.6555, 0.0477], ["Se", 0.328, 0.323, 0.9872], ["Se", 0.3286, 0.3229, 0.1082], ["W", 0.8291, 0.9885, 0.0484], ["Se", 0.4944, 0.6558, 0.9874], ["Se", 0.495, 0.6554, 0.1084], ["W", 0.6612, 0.1564, 0.0481], ["Se", 0.328, 0.8223, 0.9875], ["Se", 0.3275, 0.823, 0.1086], ["W", 0.8276, 0.4891, 0.0476], ["Se", 0.4956, 0.1559, 0.9871], ["Se", 0.4948, 0.1566, 0.1083], ["W", 0.9946, 0.823, 0.0476], ["Se", 0.6615, 0.489, 0.9871], ["Se", 0.6609, 0.4886, 0.1077], ["W", 0.9945, 0.3222, 0.048], ["Se", 0.6606, 0.9871, 0.9892], ["Se", 0.6614, 0.9891, 0.1084], ["O", 0.136, 0.6725, 0.6375], ["O", 0.3593, 0.6351, 0.7709], ["O", 0.7338, 0.998, 0.7111], ["B", 0.6917, 0.0469, 0.5595], ["O", 0.2965, 0.1679, 0.6466], ["O", 0.1605, 0.9764, 0.5738], ["O", 0.8785, 0.5827, 0.3579], ["O", 0.2593, 0.5794, 0.867], ["O", 0.5257, 0.0667, 0.8202], ["Al", 0.6793, 0.2128, 0.3341], ["Al", 0.5306, 0.787, 0.7933], ["O", 0.6955, 0.9494, 0.8117], ["B", 0.1844, 0.7769, 0.6715], ["O", 0.622, 0.2586, 0.4633], ["Al", 0.6845, 0.0922, 0.8335], ["Al", 0.4235, 0.2776, 0.3717], ["Al", 0.9613, 0.0196, 0.3509], ["O", 0.75, 0.1531, 0.8905], ["O", 0.5691, 0.2414, 0.6209], ["O", 0.1627, 0.8148, 0.4665], ["O", 0.6727, 0.1264, 0.5906], ["O", 0.6409, 0.5168, 0.4534], ["B", 0.7257, 0.7659, 0.3296], ["O", 0.8978, 0.5536, 0.2737], ["Al", 0.1735, 0.2136, 0.7803], ["O", 0.5698, 0.2601, 0.3767], ["O", 0.9005, 0.927, 0.7634], ["O", 0.8238, 0.0437, 0.3673], ["O", 0.4438, 0.8118, 0.4749], ["O", 0.7564, 0.8097, 0.6793], ["B", 0.7136, 0.7013, 0.2437], ["O", 0.7426, 0.3842, 0.2178], ["O", 0.2011, 0.8979, 0.6623], ["B", 0.0774, 0.3893, 0.6672], ["O", 0.8155, 0.8226, 0.2267], ["O", 0.2021, 0.4361, 0.3973], ["B", 0.3258, 0.1819, 0.6966], ["O", 0.6468, 0.7198, 0.7689], ["O", 0.435, 0.8352, 0.8391], ["O", 0.6771, 0.9581, 0.456], ["B", 0.9562, 0.2762, 0.7882], ["O", 0.9848, 0.5468, 0.4952], ["O", 0.0038, 0.1922, 0.7697], ["O", 0.6384, 0.6102, 0.2083], ["O", 0.5897, 0.0994, 0.7057], ["B", 0.1213, 0.645, 0.5899], ["O", 0.3847, 0.6455, 0.3306], ["O", 0.152, 0.4679, 0.7033], ["O", 0.1001, 0.633, 0.8042], ["Al", 0.2816, 0.629, 0.716], ["O", 0.9313, 0.2195, 0.4494], ["O", 0.2328, 0.2119, 0.7184], ["B", 0.0347, 0.2572, 0.479], ["Al", 0.9961, 0.908, 0.6048], ["O", 0.824, 0.3664, 0.3255], ["O", 0.3148, 0.1779, 0.4166], ["O", 0.9738, 0.4807, 0.2057], ["O", 0.3751, 0.2219, 0.3109], ["B", 0.1829, 0.0976, 0.4228], ["B", 0.6279, 0.2337, 0.4171], ["B", 0.9132, 0.4583, 0.6285], ["B", 0.195, 0.4699, 0.4422], ["Al", 0.7965, 0.7657, 0.7359], ["Al", 0.6554, 0.3942, 0.5931], ["O", 0.5061, 0.6257, 0.8327], ["O", 0.9847, 0.5222, 0.5814], ["O", 0.9515, 0.9642, 0.5485], ["O", 0.1429, 0.3845, 0.4808], ["B", 0.8193, 0.4496, 0.8471], ["O", 0.9751, 0.8096, 0.425], ["O", 0.4158, 0.1576, 0.7176], ["O", 0.2658, 0.3542, 0.8124], ["B", 0.4139, 0.9437, 0.8194], ["O", 0.6627, 0.0579, 0.3149], ["B", 0.8651, 0.4996, 0.3211], ["O", 0.6231, 0.5246, 0.6175], ["O", 0.3862, 0.6772, 0.6651], ["O", 0.533, 0.3555, 0.5416], ["B", 0.4037, 0.3356, 0.5518], ["Al", 0.567, 0.5744, 0.4138], ["O", 0.4295, 0.0142, 0.5999], ["B", 0.5531, 0.1953, 0.7165], ["Al", 0.8706, 0.7195, 0.378], ["O", 0.1003, 0.2991, 0.6435], ["O", 0.5721, 0.4873, 0.7857], ["B", 0.711, 0.9825, 0.3328], ["O", 0.2277, 0.3658, 0.3045], ["O", 0.1399, 0.0098, 0.4655], ["O", 0.2507, 0.6111, 0.4566], ["O", 0.0398, 0.4042, 0.7999], ["O", 0.0376, 0.1631, 0.5118], ["B", 0.576, 0.6012, 0.7971], ["Al", 0.1398, 0.1794, 0.6603], ["O", 0.0257, 0.8219, 0.7641], ["O", 0.7746, 0.4446, 0.5387], ["Al", 0.1551, 0.7826, 0.7752], ["Al", 0.3242, 0.5213, 0.8211], ["B", 0.7031, 0.8911, 0.6769], ["Al", 0.6437, 0.4028, 0.4912], ["Al", 0.8311, 0.0385, 0.7692], ["B", 0.8737, 0.4739, 0.2343], ["O", 0.958, 0.3935, 0.6543], ["O", 0.8117, 0.4967, 0.8031], ["O", 0.7085, 0.3747, 0.876], ["O", 0.4646, 0.6303, 0.4392], ["Al", 0.6976, 0.4676, 0.7579], ["Al", 0.3239, 0.4874, 0.3516], ["B", 0.0272, 0.9381, 0.7765], ["O", 0.9088, 0.7394, 0.6148], ["O", 0.8165, 0.1973, 0.7904], ["O", 0.7002, 0.1763, 0.3991], ["B", 0.9236, 0.0634, 0.5377], ["O", 0.8861, 0.8495, 0.3341], ["O", 0.7013, 0.6959, 0.3777], ["O", 0.206, 0.7398, 0.7171], ["O", 0.0859, 0.0877, 0.3931], ["B", 0.0316, 0.5105, 0.8226], ["O", 0.0353, 0.1265, 0.2986], ["Al", 0.2879, 0.0185, 0.6176], ["B", 0.5956, 0.9906, 0.7199], ["O", 0.8247, 0.0859, 0.5496], ["B", 0.5753, 0.9065, 0.4882], ["O", 0.5876, 0.9432, 0.5357], ["O", 0.6691, 0.8521, 0.3216], ["B", 0.9132, 0.5043, 0.5353], ["O", 0.5835, 0.2301, 0.2806], ["O", 0.9451, 0.4734, 0.8623], ["O", 0.6867, 0.6691, 0.2917], ["O", 0.7789, 0.6108, 0.7147], ["B", 0.1331, 0.2465, 0.3016], ["Al", 0.7848, 0.6217, 0.6501], ["O", 0.0136, 0.0215, 0.6486], ["O", 0.124, 0.049, 0.7972], ["O", 0.8031, 0.4721, 0.6351], ["O", 0.5997, 0.8696, 0.6468], ["B", 0.4654, 0.2478, 0.2775], ["Al", 0.7854, 0.098, 0.4237], ["O", 0.5096, 0.8813, 0.7437], ["B", 0.516, 0.5426, 0.6011], ["O", 0.5025, 0.3186, 0.233], ["O", 0.5298, 0.6656, 0.6056], ["B", 0.624, 0.3188, 0.2394], ["O", 0.202, 0.7011, 0.5529], ["O", 0.2928, 0.9128, 0.8031], ["O", 0.4055, 0.4376, 0.5795], ["B", 0.3979, 0.6891, 0.4552], ["B", 0.4984, 0.7344, 0.6395], ["O", 0.4473, 0.4429, 0.3733], ["B", 0.0868, 0.8652, 0.4519], ["Al", 0.1453, 0.0753, 0.5267], ["O", 0.2924, 0.2285, 0.5359], ["Al", 0.1568, 0.6755, 0.4917], ["B", 0.5533, 0.1226, 0.6043], ["O", 0.6466, 0.3212, 0.7263], ["H", 0.8733, 0.879, 0.2522], ["H", 0.0615, 0.5443, 0.2184], ["H", 0.4745, 0.7128, 0.3211], ["H", 0.568, 0.5259, 0.2212], ["H", 0.3546, 0.7529, 0.8518], ["H", 0.7244, 0.3146, 0.8962], ["H", 0.7211, 0.0868, 0.9159], ["H", 0.2298, 0.5341, 0.8976]]}, "structure_after_r2scan": {"lattice_angstrom": [[11.424, 0.0, 0.0], [-5.712, 9.894, 0.0], [0.0, 0.0, 27.531]], "sites_fractional": [["W", 0.1265, 0.6271, 0.047], ["Se", 0.7942, 0.295, 0.9873], ["Se", 0.7939, 0.2933, 0.1078], ["W", 0.2941, 0.9602, 0.047], ["Se", 0.9597, 0.6265, 0.9862], ["Se", 0.9603, 0.6284, 0.1077], ["W", 0.127, 0.1269, 0.0469], ["Se", 0.7935, 0.7934, 0.9862], ["Se", 0.7939, 0.7933, 0.1077], ["W", 0.2945, 0.4602, 0.0469], ["Se", 0.9603, 0.1268, 0.9863], ["Se", 0.9606, 0.1265, 0.1079], ["W", 0.4591, 0.7918, 0.0473], ["Se", 0.1269, 0.4601, 0.9865], ["Se", 0.1279, 0.4604, 0.1074], ["W", 0.4604, 0.2931, 0.0468], ["Se", 0.1274, 0.9604, 0.9862], ["Se", 0.127, 0.9602, 0.1075], ["W", 0.627, 0.6269, 0.0471], ["Se", 0.2939, 0.2933, 0.9861], ["Se", 0.2939, 0.2933, 0.1076], ["W", 0.7943, 0.9598, 0.0472], ["Se", 0.4606, 0.6267, 0.9862], ["Se", 0.4604, 0.6261, 0.108], ["W", 0.627, 0.1271, 0.0473], ["Se", 0.2933, 0.793, 0.9863], ["Se", 0.2931, 0.7932, 0.1078], ["W", 0.7937, 0.4608, 0.0475], ["Se", 0.461, 0.1267, 0.9862], ["Se", 0.4604, 0.127, 0.1078], ["W", 0.9602, 0.7937, 0.0468], ["Se", 0.6273, 0.4603, 0.9863], ["Se", 0.6261, 0.4597, 0.1076], ["W", 0.9604, 0.2931, 0.0472], ["Se", 0.6257, 0.9585, 0.9875], ["Se", 0.6268, 0.9595, 0.1078], ["O", 0.1434, 0.6768, 0.6375], ["O", 0.3693, 0.6402, 0.7701], ["O", 0.7449, 0.0025, 0.7106], ["B", 0.6986, 0.0514, 0.5594], ["O", 0.3027, 0.1706, 0.6464], ["O", 0.1715, 0.9799, 0.5737], ["O", 0.8844, 0.5966, 0.3563], ["O", 0.2607, 0.5825, 0.8647], ["O", 0.5344, 0.0723, 0.817], ["Al", 0.685, 0.2265, 0.334], ["Al", 0.5408, 0.7934, 0.7931], ["O", 0.7022, 0.9556, 0.8105], ["B", 0.1894, 0.7802, 0.6717], ["O", 0.6258, 0.2667, 0.4642], ["Al", 0.6917, 0.0983, 0.8337], ["Al", 0.4294, 0.2877, 0.3729], ["Al", 0.9702, 0.0327, 0.3506], ["O", 0.7576, 0.1457, 0.8907], ["O", 0.5742, 0.2473, 0.6184], ["O", 0.1696, 0.8219, 0.4666], ["O", 0.6816, 0.1333, 0.5901], ["O", 0.6535, 0.527, 0.4522], ["B", 0.7319, 0.7781, 0.3296], ["O", 0.8995, 0.5646, 0.2718], ["Al", 0.1824, 0.2206, 0.7802], ["O", 0.5736, 0.2669, 0.3776], ["O", 0.9098, 0.9368, 0.7639], ["O", 0.8338, 0.0588, 0.3665], ["O", 0.4496, 0.8212, 0.473], ["O", 0.7674, 0.8116, 0.6803], ["B", 0.7336, 0.7039, 0.2449], ["O", 0.7395, 0.3923, 0.2186], ["O", 0.2023, 0.8999, 0.6622], ["B", 0.0851, 0.395, 0.6669], ["O", 0.8546, 0.8099, 0.2302], ["O", 0.2091, 0.4412, 0.399], ["B", 0.3327, 0.1841, 0.6965], ["O", 0.6598, 0.7258, 0.7699], ["O", 0.4411, 0.8413, 0.8371], ["O", 0.6811, 0.9715, 0.4536], ["B", 0.9664, 0.2846, 0.7872], ["O", 0.9917, 0.5542, 0.4955], ["O", 0.0143, 0.2006, 0.7682], ["O", 0.653, 0.6186, 0.2094], ["O", 0.6002, 0.1043, 0.7053], ["B", 0.1286, 0.6496, 0.59], ["O", 0.397, 0.6624, 0.3407], ["O", 0.166, 0.4768, 0.7011], ["O", 0.1059, 0.6414, 0.8055], ["Al", 0.2929, 0.6377, 0.7156], ["O", 0.938, 0.2276, 0.452], ["O", 0.2406, 0.2154, 0.7183], ["B", 0.0422, 0.2641, 0.4811], ["Al", 0.0065, 0.9108, 0.6047], ["O", 0.828, 0.3796, 0.3243], ["O", 0.3194, 0.1899, 0.4178], ["O", 0.9683, 0.4739, 0.2063], ["O", 0.3765, 0.2303, 0.3128], ["B", 0.1879, 0.1066, 0.4239], ["B", 0.6361, 0.2454, 0.4178], ["B", 0.9197, 0.4656, 0.6292], ["B", 0.2024, 0.4762, 0.4439], ["Al", 0.8114, 0.7713, 0.7382], ["Al", 0.6637, 0.4039, 0.5938], ["O", 0.5146, 0.6321, 0.8325], ["O", 0.9914, 0.5282, 0.5816], ["O", 0.9638, 0.9691, 0.5483], ["O", 0.1509, 0.3914, 0.4827], ["B", 0.8266, 0.4441, 0.8453], ["O", 0.9807, 0.817, 0.426], ["O", 0.4218, 0.157, 0.7166], ["O", 0.2768, 0.3614, 0.8116], ["B", 0.4215, 0.9502, 0.8172], ["O", 0.6663, 0.0695, 0.3168], ["B", 0.8697, 0.5132, 0.3191], ["O", 0.6278, 0.5306, 0.6197], ["O", 0.397, 0.6924, 0.6646], ["O", 0.5419, 0.371, 0.5418], ["B", 0.4103, 0.3424, 0.5532], ["Al", 0.5756, 0.5857, 0.4147], ["O", 0.4388, 0.0159, 0.6031], ["B", 0.56, 0.1978, 0.7165], ["Al", 0.876, 0.7311, 0.3783], ["O", 0.1017, 0.2993, 0.6441], ["O", 0.5817, 0.4923, 0.7863], ["B", 0.7183, 0.9957, 0.333], ["O", 0.2384, 0.3828, 0.3049], ["O", 0.1479, 0.0173, 0.4662], ["O", 0.2571, 0.6174, 0.4574], ["O", 0.0499, 0.4138, 0.7972], ["O", 0.0452, 0.1697, 0.5133], ["B", 0.5862, 0.6068, 0.7977], ["Al", 0.1462, 0.1829, 0.6605], ["O", 0.0293, 0.8275, 0.7638], ["O", 0.782, 0.4528, 0.539], ["Al", 0.1603, 0.7875, 0.7752], ["Al", 0.333, 0.5277, 0.821], ["B", 0.7161, 0.8956, 0.6769], ["Al", 0.6516, 0.4132, 0.4916], ["Al", 0.8399, 0.0467, 0.7695], ["B", 0.8725, 0.4789, 0.2334], ["O", 0.9663, 0.4017, 0.6548], ["O", 0.8211, 0.4966, 0.8018], ["O", 0.7125, 0.3582, 0.8705], ["O", 0.4716, 0.6337, 0.4442], ["Al", 0.7055, 0.4704, 0.758], ["Al", 0.3319, 0.4975, 0.3537], ["B", 0.0349, 0.9463, 0.7769], ["O", 0.9141, 0.742, 0.6134], ["O", 0.8272, 0.2036, 0.7908], ["O", 0.7159, 0.1973, 0.3995], ["B", 0.9322, 0.0662, 0.5386], ["O", 0.8941, 0.8621, 0.3347], ["O", 0.7075, 0.7102, 0.3787], ["O", 0.2119, 0.7443, 0.7172], ["O", 0.0891, 0.0953, 0.395], ["B", 0.041, 0.5168, 0.8228], ["O", 0.0499, 0.1415, 0.2995], ["Al", 0.2961, 0.0214, 0.6186], ["B", 0.6064, 0.9952, 0.7192], ["O", 0.8294, 0.081, 0.5515], ["B", 0.5809, 0.9175, 0.4863], ["O", 0.5936, 0.9524, 0.534], ["O", 0.6776, 0.8661, 0.3215], ["B", 0.9204, 0.512, 0.5358], ["O", 0.5838, 0.2388, 0.2819], ["O", 0.9528, 0.4732, 0.8619], ["O", 0.6922, 0.6798, 0.2928], ["O", 0.7884, 0.6152, 0.7154], ["B", 0.1463, 0.262, 0.3015], ["Al", 0.7901, 0.6332, 0.6514], ["O", 0.0216, 0.025, 0.6476], ["O", 0.1335, 0.0559, 0.7975], ["O", 0.8101, 0.4799, 0.6355], ["O", 0.6162, 0.8768, 0.6452], ["B", 0.4654, 0.2551, 0.2786], ["Al", 0.7952, 0.1124, 0.423], ["O", 0.5197, 0.8843, 0.7419], ["B", 0.5199, 0.5464, 0.603], ["O", 0.4978, 0.3221, 0.2338], ["O", 0.5335, 0.6696, 0.6048], ["B", 0.6212, 0.3258, 0.2395], ["O", 0.2097, 0.7056, 0.553], ["O", 0.2998, 0.9199, 0.8012], ["O", 0.4077, 0.438, 0.5833], ["B", 0.4045, 0.6956, 0.4563], ["B", 0.5088, 0.7439, 0.6388], ["O", 0.4557, 0.4538, 0.3745], ["B", 0.0931, 0.8725, 0.4524], ["Al", 0.1551, 0.0806, 0.5279], ["O", 0.3012, 0.2344, 0.5362], ["Al", 0.1633, 0.6827, 0.4921], ["B", 0.5614, 0.1279, 0.6044], ["O", 0.6507, 0.3255, 0.725], ["H", 0.9125, 0.854, 0.2576], ["H", 0.0586, 0.5415, 0.2152], ["H", 0.4759, 0.7247, 0.3228], ["H", 0.5685, 0.5455, 0.221], ["H", 0.36, 0.7601, 0.85], ["H", 0.7319, 0.3109, 0.8957], ["H", 0.7349, 0.0757, 0.9143], ["H", 0.2344, 0.5441, 0.8965]]}, "definitions": "The barrier for holes is the channel's valence edge less the insulator's, and that for electrons is the insulator's conduction edge less the channel's. By our own rule, the glass's valence edge passes over one filled level for every 20 anions, which in oxides usually puts it 0.2 to 0.7 eV under the highest, and with nitrogen can put it further. Its conduction edge passes over up to as many empty levels that are spread over fewer than ten atoms.", "run_times": ["r²SCAN and HSE06 on the channel in our DFT code, 2 runs (3 to 12 atoms): 24 to 45 s each on 16 vCPUs (AMD EPYC, Intel Xeon).", "melt, quench and vibrations of the glass with PET-MAD, 6 runs (125 atoms): 2,730 to 4,845 s each on 4 vCPUs (AMD EPYC).", "r²SCAN relaxation of the glass in our DFT code, 6 runs (125 atoms): 120 to 436 s each on 16 vCPUs (AMD EPYC, Intel Xeon).", "levels of the glass in our DFT code, once with HSE06 and twice with dielectric-dependent PBE0, 6 runs (125 atoms): 251 to 324 s each on 16 vCPUs (AMD EPYC, Intel Xeon).", "melt and quench of the film with PET-MAD, 16 runs (162 atoms): 988 to 3,281 s each on 4 vCPUs (AMD EPYC, Intel Xeon).", "relaxation of the sheet on the film with PET-MAD and D3, 16 runs (198 atoms): 589 to 755 s each on 4 vCPUs (AMD EPYC).", "r²SCAN+rVV10 relaxation of the stack in our DFT code, 16 runs (198 atoms): 75 to 157 s each on 16 vCPUs (AMD EPYC, Intel Xeon)."]}